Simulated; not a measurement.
{"formula": "LiBe2AsH2", "space_group": "P2_1/m", "property": "orbital make-up of the electronic states", "method": {"name": "r²SCAN, with Löwdin's projections of the states", "program": "our DFT code", "known_error": "In our tests on 61 crystals, our DFT code and VASP agreed within 0.05 eV on a centre and 1 point on a share nine times in ten, but another choice of orbitals often changes a share by 10 to 60% of itself, and typically moves a centre by 0.1 eV, or by 0.3 for an early metal's d and 0.7 for a metal's p."}, "notes": ["Our DFT code projects the states on free atoms' orbitals, made orthogonal by Löwdin's method, and our own script averages over energy, so counts and shares are approximate.", "A shell's centre is the mean energy of the middle 80% of its filled states, over all its element's atoms, and its marks are the means around their 10% and 90% points. Its count includes its share of the bonds, so a formally empty shell has one too.", "Energies are from the valence-band top, and states are counted down to −12 eV, or −17 for As 4s and As 4p. A shell may have gaps between its marks, so its centre is a mean and needn't be a level. Weight in a distant band can pull a mark far out, and the centre too.", "The shares of the highest filled and the lowest empty state are means over any states that are degenerate with them. Those within 0.3 eV can differ, since a flatter band nearby can outweigh that state.", "The remaining notes are on the crystal's structure and ground state.", "The gap in r²SCAN is typically 20 to 30% too narrow, by our tests."], "caution": "Some of these results are doubtful; see the notes after them.", "structure": {"cell": {"a": 5.961, "b": 4.32, "c": 6.445, "beta": 115.27}, "sites": [["Li", "2e", 0.0067, 0.25, 0.314], ["Be", "4f", 0.353, 0.0003, 0.0912], ["As", "2e", 0.2792, 0.25, 0.7583], ["H", "2e", 0.3241, 0.25, 0.2378], ["H", "2e", 0.8303, 0.25, 0.9452]], "relaxed_in": "r²SCAN", "starting_structure": "a calculated one from the Alexandria database"}, "values": {"filled_shells": {"As 4s": {"electrons_per_atom": 1.4, "centre_eV": -9.6, "lower_mark_eV": -11.2, "upper_mark_eV": -4.1}, "As 4p": {"electrons_per_atom": 3.9, "centre_eV": -1.6, "lower_mark_eV": -4.1, "upper_mark_eV": -0.5}, "H 1s": {"electrons_per_atom": 1.0, "centre_eV": -5.03, "lower_mark_eV": -6.9, "upper_mark_eV": -1.6}}, "shares_within_0.3_eV_of_the_valence_band_top_percent": {"As 4p": 71, "H 1s": 9, "As 4s": 1, "the rest": 19}, "shares_within_0.3_eV_of_the_conduction_band_bottom_percent": {"As 4p": 13, "As 4s": 3, "H 1s": 2, "the rest": 82}, "shares_of_the_highest_filled_state_percent": {"As 4p": 73, "H 1s": 13, "As 4s": 2, "the rest": 13}, "shares_of_the_lowest_empty_state_percent": {"As 4p": 17, "As 4s": 4, "the rest": 79}}, "ground_state": {"method": "r²SCAN", "program": "our DFT code", "energy_above_hull_meV_per_atom": 2, "magnetic_order": "none"}, "notes_on_the_results": {"notes": ["The rest of the states lies in shells that aren't named, such as most elements' outer s, or in no orbital, as between the atoms. At the conduction-band bottom it is so large that the named shells are a poor description. Most metals' empty p shells aren't projected on, so their neighbours' counts and shares take in part of that weight."]}, "run_times": {"this_property": ["Our DFT code, r²SCAN single point with density of states (12 atoms, 150 k-points, 1,430-point k-mesh for the density of states): 22 s on 16 vCPUs (Intel Xeon)."]}}